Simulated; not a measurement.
{"formula": "MgIr2Sn", "space_group": "P4/mmm", "property": "electric field gradients and quadrupole couplings", "method": {"name": "r²SCAN", "program": "dft", "known_error": "These runs use's own PAW data, which differ from the ground state's."}, "notes": ["The gradients are for atoms at rest. Vzz is the tensor's principal value of largest size. A coupling is the size of eQVzz/h, for the isotope's tabulated quadrupole moment Q (Stone, IAEA, INDC(NDS)-0833, 2021).", "Spin–orbit coupling is left out, which can move the gradients at and beside Ir and Sn. In our tests it moved some heavy elements' by next to nothing, and Bi's in Bi₂Se₃ by over half."], "caution": "Some of these results are doubtful; see the notes after them.", "values": {"sites": {"Mg": {"Vzz_1e21_V_per_m2": -1.1, "asymmetry": 0.0, "isotope": "25Mg", "quadrupole_coupling_size_MHz": 5.29, "highest_NQR_line_MHz": 1.59}, "Ir": {"Vzz_1e21_V_per_m2": 17.6, "asymmetry": 0.54, "Vzz_axis": "along c", "isotope": "191Ir", "quadrupole_coupling_size_MHz": 348, "highest_NQR_line_MHz": 182}, "Sn": {"Vzz_1e21_V_per_m2": 2.22, "asymmetry": 0.0}}}, "structure": {"cell": {"a": 4.28, "c": 3.445}, "sites": [["Mg", "1a", 0, 0, 0], ["Ir", "2e", 0, 0.5, 0.5], ["Sn", "1c", 0.5, 0.5, 0]], "relaxed_in": "r²SCAN", "starting_structure": "a calculated one from the Open Quantum Materials Database"}, "ground_state": {"method": "r²SCAN", "program": "dft", "energy_above_hull_meV_per_atom": 25, "magnetic_order": "none"}, "notes_on_the_results": {"notes": ["By Löwdin's projections in the DFT code, Ir's d orbitals hold 8.40 electrons, and dxy + dx²−y² − (dxz + dyz)/2 − dz² is −0.06, with z along the axis of Vzz. These counts move charge from anions to cations, so they compare only between sites with like neighbours, and to about 0.03 electron. A positive imbalance makes Vzz more positive, but uneven p orbitals, which aren't counted, often outweigh it.", "The gradient at Ir is less sure than the known error says.", "At Mg and Sn, a coarser mesh of k-points may change the gradient by up to a quarter, or by 0.04 × 10²¹ V/m² where it is small.", "The remaining notes are on the crystal's structure and ground state.", "Another structure of this formula, one from the Materials Project in space group Fm-3m, lies 6 meV per atom below the crystal."]}, "run_times": {"this_property": ["r²SCAN single point with electric field gradients (4 atoms, 15,548 k-points): 50 s on 4 vCPUs (Intel Xeon).", "r²SCAN single point with electric field gradients on a coarser k-mesh as a check (4 atoms, 6,300 k-points): 45 s on 4 vCPUs (Intel Xeon).", "r²SCAN single point (4 atoms, 3,146 k-points): 15 s on 4 vCPUs (AMD EPYC).", "Together these used 7.3 vCPU-minutes."]}}